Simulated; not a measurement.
{"formula": "Sr3Cr2ZrO9", "space_group": "C2", "property": "effective masses", "method": {"name": "r²SCAN+U without spin–orbit coupling or phonons, as the bare bands' conductivity masses, averaged over each edge's carriers at 300 K", "program": "The DFT code and BoltzTraP2 26.3.1"}, "notes": ["A carrier's mass is the harmonic mean over directions.", "The distance to the next band is the least at one k-point, among the states within 0.1 eV of the edge.", "The moments are held in their order, which a real crystal may have lost at 300 K. Another order, even of nearly the same energy, can halve or double a heavy mass.", "Values are capped at 50 mₑ. A heavier mass is only rough, and the interpolation's noise can make it far too light.", "These masses can depend strongly on the U, and with the same U two codes differed by a quarter in one of our tests. Real carriers in such a crystal may hop as small polarons, which are left out.", "The remaining notes are on the crystal's structure and ground state.", "r²SCAN+U can choose the wrong magnetic order, or give one to a crystal that really has none.", "With a U, an order of the d orbitals can distort a crystal far more than it really does."], "caution": "Some of these results are doubtful; see the notes after them.", "values": {"electron_mass_mₑ": 21, "electron_masses_by_direction_mₑ": {"at 6° from the normal to the bc plane": 15, "along b": 17, "at 6° from c": "over 50"}, "electron_density_of_states_mass_mₑ": 17, "effective_density_of_conduction_states_at_300_K_per_cm3": 1.8e+21, "distance_to_the_next_conduction_band_of_its_spin_eV": 0.01, "hole_mass_mₑ": 4.5, "hole_masses_by_direction_mₑ": {"along b": 1.8, "at 14° from [10−1]": 11, "at 5° from [101]": "over 50"}, "hole_density_of_states_mass_mₑ": 8.9, "effective_density_of_valence_states_at_300_K_per_cm3": 6.6e+20, "distance_to_the_next_valence_band_of_its_spin_eV": 0.03}, "structure": {"cell": {"a": 9.55, "b": 5.575, "c": 6.814, "beta": 90.83}, "sites": [["Sr", "2a", 0, 0, 0], ["Sr", "4c", 0.1679, 0.4989, 0.6769], ["Cr", "4c", 0.165, 0.4966, 0.1582], ["Zr", "2b", 0, 0.9994, 0.5], ["O", "2a", 0, 0.5065, 0], ["O", "4c", 0.0832, 0.2541, 0.32], ["O", "4c", 0.0843, 0.7364, 0.3225], ["O", "4c", 0.1781, 0.0008, 0.6751], ["O", "4c", 0.2484, 0.262, 0.0014]], "relaxed_in": "r²SCAN+U (U = 1 eV on Cr)", "starting_structure": "a calculated one from the Alexandria database"}, "ground_state": {"method": "r²SCAN+U", "program": "dft", "energy_above_hull_meV_per_atom": 32, "magnetic_order": "antiferromagnetic"}, "notes_on_the_results": {"notes": ["Electrons: 14.6 mₑ at 6° from the normal to the bc plane, 17.4 along b and 61 at 6° from c, with a harmonic mean of 21.1. Their density-of-states mass, with all bands and valleys, is 17.1 mₑ. At the edge's own wavevector, the next band of its spin lies 0.04 eV higher. Among the states within 0.1 eV of the edge, that vertical distance falls to about 0.01 eV.", "Holes: 1.77 mₑ along b, 10.8 at 14° from [10−1] and 80 at 5° from [101], with a harmonic mean of 4.48. Their density-of-states mass, with all bands and valleys, is 8.87 mₑ. At the edge's own wavevector, the next band of its spin lies 0.08 eV lower. Among the states within 0.1 eV of the edge, that vertical distance falls to about 0.03 eV.", "The gap of these bands, 0.80 eV, is well under HSE06's, 2.44, but HSE06 can overstate the gaps of such compounds, so either may be the nearer.", "The magnetic cell is twice as large as the crystal's primitive cell. That folds the bands, so the next band can be the same one, brought from another wavevector.", "The remaining notes are on the crystal's structure and ground state.", "The crystal's relaxation began in space group P-3m1 with 15 atoms in the primitive cell, and didn't keep that symmetry.", "In our tests on oxides of tetravalent or pentavalent Cr, so narrow a gap in r²SCAN with a U was typically a quarter of HSE06's. So it may be several times too narrow, though the only one that we could set against measurement was too wide."], "on_the_method": {"known_error": "We have no test on magnets or on bands as narrow as its electrons' and holes', whose masses depend strongly on the functional and the U, and whose real carriers often hop as small polarons."}}, "run_times": {"this_property": ["r²SCAN+U single point with band energies, 5 runs (30 atoms, 120 k-points, spin-polarised): from 83 s (bands at 1 k-point) to 5.2 min (bands at 320 k-points) on 16 vCPUs (AMD EPYC), summing to 17 min.", "BoltzTraP2, band interpolation and Boltzmann transport (30 atoms, 12 bands, 351 irreducible k-points): 7 s on 4 vCPUs (AMD EPYC).", "Together these used 4.6 vCPU-hours."]}}